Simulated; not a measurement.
{"formula": "Ba2NpF8", "space_group": "C2/m", "property": "relaxed structure and formation energy", "method": {"name": "r²SCAN+U (U = 1 eV on Np)", "program": "dft", "known_error": "On 18 oxides and halides of Np and Pu in our tests, each left out of the fit of its elements' energies, it missed measured formation enthalpies by 0.04 eV per atom on average, but, partly against estimated enthalpies, it put some halides 0.05 to 0.27 too low."}, "notes": ["A learned potential took the relaxation's first steps, and DFT finished it. No distortion of lower symmetry was looked for, except any that an order of spins or orbitals brings, so the crystal may be unstable against one.", "The values with spin–orbit coupling rest on a further run, with no atom moved and the spins started along c. All the others leave it out.", "The hull is built from a list of measured and predicted phases of these elements, in the same method. Most of those were relaxed by a learned potential and then loosely by DFT, which in a few left the potential's cell as it was.", "The energies of the metals with a U, and of O₂, F₂ and Cl₂, each have a shift that is fitted to measured formation enthalpies.", "In our tests on halides, partly against estimated enthalpies, the method favoured trivalent Np too much, by up to 0.25 eV per atom, which bears on the energy above the hull.", "A label such as F1 counts that element's sites, in the structure's order.", "The formation energy is relative to bcc Ba, Np's fitted energy and F₂'s fitted energy.", "Our list of phases has no other structure of this formula, so none was compared.", "The moments on neptunium are the spins alone, without the orbital moment, which opposes the spin and is usually as large or larger. The real moments on neptunium, and their order, may be quite different, or they may vanish.", "Neptunium has no stable isotope, so this crystal is radioactive.", "The formation energy isn't corrected for spin–orbit coupling.", "In our tests on NpO₂ and PuO₂, the gap in r²SCAN+U was 0.9 to 1.4 eV too narrow (against the measured gaps in McCleskey et al., J. Appl. Phys. 113, 013515, 2013).", "r²SCAN+U can choose the wrong magnetic order, or give one to a crystal that really has none."], "caution": "Some of these results are doubtful; see the notes after them.", "values": {"formation_energy_eV_per_atom": -4.124, "energy_above_hull_meV_per_atom": 3, "band_gap_eV": 2.4, "gap_is_direct": true, "least_direct_gap_eV": 2.4, "density_g_per_cm3": 6.43, "volume_Å3_per_atom": 15.58, "magnetic_order": "ferromagnetic", "kind_of_order_is_decided_in_this_method": false, "net_moment_μB_per_formula_unit": 3.0, "band_gap_with_spin_orbit_eV": 2.32, "dimensions_of_bonding": 3, "is_polar": false, "nearest_neighbours_Å": {"Np–F": 2.17, "Ba–F": 2.62}, "neighbours": {"Ba": "11 F at 2.62 to 3.23 Å [1 more F at 3.65 Å]", "Np": "8 F (2 at 2.17, 2 at 2.20 and 4 at 2.44 Å) [distorted NpF₈ cube]", "F1": "1 Np at 2.17 Å and 2 Ba at 2.72 Å", "F2": "1 Np at 2.20 Å and 3 Ba (2 at 2.73 and 1 at 3.00 Å)", "F3": "4 Ba (2 at 2.62, 1 at 2.66 and 1 at 3.12 Å)", "F4": "2 Np at 2.44 Å (120° apart) and 2 Ba at 2.79 and 3.23 Å"}, "lowest_mixture_of_other_formulas": [{"formula": "Ba3NpF10", "space_group": "Cmcm", "share_of_atoms": 0.849, "formation_energy_eV_per_atom": -4.156, "structure_is_by_analogy": true}, {"formula": "NpF4", "space_group": "C2/c", "share_of_atoms": 0.151, "formation_energy_eV_per_atom": -3.96, "structure_is_from": "OQMD"}], "energy_above_that_mixture_meV_per_atom": 3}, "structure": {"cell": {"a": 15.265, "b": 4.219, "c": 5.667, "beta": 110.08}, "sites": [["Ba", "4i", 0.3236, 0, 0.3178], ["Np", "2a", 0, 0, 0], ["F", "4i", 0.0948, 0, 0.3867], ["F", "4i", 0.1323, 0, 0.9272], ["F", "4i", 0.2839, 0, 0.739], ["F", "4i", 0.4869, 0, 0.2004]], "relaxed_in": "r²SCAN+U (U = 1 eV on Np)", "before_relaxation": {"source": "a calculated one from the Alexandria database", "space_group": "C2/m", "cell": {"a": 16.165, "b": 4.233, "c": 5.619, "beta": 108.14}, "sites": [["Ba", "4i", 0.3285, 0, 0.3235], ["Np", "2a", 0, 0, 0], ["F", "4i", 0.0894, 0, 0.3821], ["F", "4i", 0.125, 0, 0.9237], ["F", "4i", 0.274, 0, 0.7364], ["F", "4i", 0.4856, 0, 0.1999]]}}, "notes_on_the_results": {"notes": ["The lowest orders that were compared lie within 1 meV per magnetic atom of each other, so in this method the crystal would order only below about 10 K, if at all, unless other pairs of spins couple more strongly.", "Through its 11 F, Ba shares faces with 4 Ba, edges with 3 Ba and 4 Np, and corners with 2 Ba and 1 Np. Through its 8 F, Np shares edges with 8 Ba and 2 Np, and corners with 2 Ba.", "The magnetic order is undecided, since the lowest states are too close to rank with confidence.", "Occupations of the f shells' natural orbitals, out of 1 for each spin, with U = 1 eV on Np: Np, majority 1.00 × 3, 0.12, 0.10, 0.05, 0.04 and minority 0.11, 0.08, 0.05, 0.04, 0.03 × 2, 0.02. These 5f orbitals are found without spin–orbit coupling, which would mix them, so the real states are combinations of them.", "The electrons with a U may settle in several states, and this is the lowest that a search found in this cell.", "The band gap is direct, at the zone-boundary point k = (0.5, 0.5, −0.5). Both edges of the gap belong to the majority spin. The conduction bands are as low at the zone-boundary point k = (0.5, 0.5, 0), to within 0.01 eV. Here k is in the reciprocal axes of the conventional cell."]}, "run_times": {"relaxation_and_ground_state": ["The learned potential PET-OMat, first guess at the structure, which DFT may not use (11 atoms): 10 s on 4 vCPUs (AMD EPYC).", "r²SCAN+U single point, 10 runs: from 12 s (11 atoms, 48 k-points, light settings) to 46 s (11 atoms, 64 k-points, spin-polarised) on 4 vCPUs (Intel Xeon), summing to 4.8 min.", "r²SCAN+U single point, 7 runs (spin-polarised): from 10 s (22 atoms, 36 k-points, light settings) to 37 s (22 atoms, 120 k-points) on 16 vCPUs, summing to 2.4 min.", "r²SCAN+U search for the lowest filling of the orbitals, 2 runs (11 atoms, 15 k-points, spin-polarised, light settings): 15 to 55 s each on 4 vCPUs (Intel Xeon).", "r²SCAN+U relaxation, 2 runs (11 atoms, spin-polarised): 20 s (48 k-points, 2 steps) and 71 s (64 k-points, 11 steps) on 16 vCPUs (Intel Xeon).", "r²SCAN+U single point with band energies, 2 runs (11 atoms, 240 k-points, spin-polarised): 30 s (bands at 51 k-points) and 47 s (bands at 112 k-points) on 16 vCPUs (Intel Xeon).", "r²SCAN+U single point with band energies (11 atoms, 36 k-points, bands at 13 k-points, spin-polarised): 39 s on 4 vCPUs (Intel Xeon).", "r²SCAN+U+SOC single point with band energies (11 atoms, 36 k-points, bands at 13 k-points): 46 s on 16 vCPUs (Intel Xeon).", "Together these used 2.0 vCPU-hours."]}}